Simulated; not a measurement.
{"formula": "V5Re4", "space_group": "I4/mmm", "property": "optical response and colour of a metal", "method": {"name": "r²SCAN", "program": "dft", "known_error": "In our tests on 21 metals, its reflectance near 633 nm missed the measured one by 4 percentage points in the median, but by 19 to 28 in copper, TiN and AuAl₂, and in an earlier test by 38 in VN."}, "notes": ["The spectrum is that of independent particles, without local fields or spin–orbit coupling. The free electrons' damping isn't calculated, but taken as 0.1 eV. The transitions between bands are smeared by 0.1 eV, and their lifetimes, which would smooth peaks and dips, are left out.", "A reflectance is a flat surface's at normal incidence, and the colour is that of its mirror reflection in daylight. They and ε are means over polarisations. The film is free-standing and has that mean ε, and the sunlight is AM1.5G. The sphere is far smaller than the wavelength, and a value for a range is a mean over photon energy. The dip is the lowest clear local minimum from 390 to 750 nm, and its place is only rough.", "The lowest plasmon is taken as the first energy at which ε₁ rises through zero with an ε₂ under 2, or under 5 if that zero is sharp. The strongest peak of energy loss can lie far higher. Over 8 eV ε₁ often grazes zero, so the plasmon can be many eV wide, and another zero could have counted. Its energy hasn't been tested against measurement."], "structure": {"cell": {"a": 9.061, "c": 3.02}, "sites": [["V", "2a", 0, 0, 0], ["V", "8i", 0.3335, 0, 0], ["Re", "8h", 0.3342, 0.3342, 0]], "relaxed_in": "r²SCAN", "starting_structure": "a calculated one from the Alexandria database"}, "values": {"unscreened_plasma_energy_of_free_electrons_eV": 5.76, "least_unscreened_plasma_energy_over_polarisations_eV": 5.61, "polarisation_of_plasmon_and_onset": "none, as they are those of the mean ε", "lowest_plasmon_eV": 15.93, "interband_onset_eV": null, "reflectance_percent": {"450 nm": 56, "550 nm": 53, "633 nm": 54, "650 nm": 54}, "permittivity_at_633_nm": {"ε1": 5.9, "ε2": 25}, "dip_in_reflectance": {"wavelength_nm": 570, "reflectance_percent": 53}, "interband_ε2": {"0.5 eV": 53, "0.75 eV": 43, "1 eV": 38, "1.25 eV": 33, "1.5 eV": 29, "2 eV": 24, "3 eV": 28, "5 eV": 16}, "colour_CIELAB": {"L*": 78, "a*": 1, "b*": -2, "C*": 3}, "sunlight_absorbed_by_an_opaque_piece_percent": 39, "daylight_through_a_10_nm_film_percent": 17, "width_of_hyperbolic_range_eV": 0.0, "absorption_of_a_small_sphere_in_water_um2_per_um3": {"400 to 700 nm": 8.5, "700 to 1350 nm": 4.5}, "mean_interband_ε2_from_800_to_2500_nm": 38}, "ground_state": {"method": "r²SCAN", "program": "dft", "energy_above_hull_meV_per_atom": 45, "magnetic_order": "none"}, "notes_on_the_results": {"notes": ["The free electrons' plasma energy is 5.76 eV (5.6 across c and 6.1 along c). The mean ε₁ first rises through zero at 1.60 eV, but with an ε₂ of 27 that is too damped to count as a plasmon. The lowest zero that is sharp, or has little loss, is the plasmon at 15.93 eV.", "The mean ε₂ of the transitions between bands is already over 1 at 0.3 eV, the lowest energy that is looked at, so no onset is given. A clear window, in which it stays under 1 just above the plasmon, is looked for only where the plasmon lies under 5 eV.", "The absorption of a small sphere of it in water has no strong, clear peak between 0.5 and 5 eV, but rises to 27 μm² per μm³ by 5 eV. The sphere's plasmon needs ε₁ near −3.5 and a small ε₂.", "From 1.16 eV to 1.60 eV, ε₁ is negative for one polarisation and positive for another, and that is the widest of several such stretches. But to count as hyperbolic it has to be larger in size than ε₂ in both, and no such range is 0.05 eV wide. Within that stretch it comes nearest at 1.28 eV, where ε is −7.1 + 34i across c and 2.9 + 35i along c."]}, "run_times": {"this_property": ["r²SCAN single point with independent-particle optics (9 atoms, 648 k-points, 150 bands, k·p interpolation between the k-points): 3.2 min on 4 vCPUs (Intel Xeon)."]}}